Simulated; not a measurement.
{"material": "amorphous Si₈₂Al₁₈ oxynitride with 73% N", "nominal_atomic_percent": {"Al": 7.5, "N": 42.57, "O": 15.75, "Si": 34.18}, "how_its_cells_were_made": "The learned potential PET-MAD-S 1.6 cooled 6 melts of about 102 atoms (starting temperature 3800 to 4200 K) at 84 to 92 K/ps, with its pressure corrected to DFT's, to 45% of their starting temperature, and then to 300 K in a few ps. VASP, in r²SCAN+rVV10 without spin, then relaxed each glass's atoms and volume at 0 K. Springs kept the hot anions from pairing. So fast a quench leaves more disorder than a real glass has, and the composition may really crystallise or unmix.", "cell": "Number 4 of 6. One cell's values scatter about the glass's.", "atoms_in_the_cell": {"Al": 8, "N": 44, "O": 16, "Si": 35}, "structure": {"method": "A learned potential's quench, last relaxed in r²SCAN+rVV10 by our DFT code.", "cubic_cell_side_angstrom": 10.548, "positions_angstrom": {"Al": [[7.36, 4.52, 2.17], [7.04, 2.68, 5.42], [8.4, 1.23, 3.18], [3.89, 6.89, 1.97], [1.19, 5.06, 3.21], [9.33, 0.89, 6.16], [7.71, 7.06, 5.98], [2.78, 1.64, 9.59]], "N": [[5.96, 6.62, 6.06], [2.24, 2.91, 5.75], [7.32, 10.48, 2.38], [6.15, 0.37, 7.72], [7.01, 2.43, 9.29], [7.57, 8.61, 7.07], [2.95, 5.08, 2.23], [0.13, 7.87, 5.7], [4.32, 2.21, 8.76], [2.53, 5.21, 10.04], [5.42, 1.55, 0.85], [9.06, 1.12, 7.94], [9.32, 8.52, 0.89], [4.68, 6.77, 0.24], [4.23, 4.66, 4.76], [0.23, 6.82, 2.67], [0.09, 4.78, 6.87], [8.1, 1.24, 4.94], [0.24, 10.4, 9.82], [8.75, 6.16, 4.68], [8.18, 3.89, 6.24], [7.26, 7.48, 9.81], [5.35, 9.41, 0.4], [2.8, 2.58, 0.73], [5.1, 9.2, 5.75], [2.96, 8.42, 1.79], [2.92, 10.36, 9.95], [3.42, 0.21, 2.23], [8.21, 3.27, 1.16], [4.15, 2.69, 3.29], [0.54, 0.44, 5.94], [10.47, 3.99, 4.26], [0.49, 4.23, 1.51], [7.8, 10.5, 10.12], [9.92, 2.41, 10.18], [8.48, 5.85, 1.43], [5.12, 8.19, 8.3], [8.9, 6.44, 7.45], [3.39, 0.67, 6.66], [1.39, 1.78, 8.29], [2.38, 9.39, 4.74], [1.76, 5.63, 4.86], [4.23, 7.12, 3.86], [5.27, 2.41, 5.94]], "O": [[5.69, 4.95, 2.38], [9.5, 8.55, 8.87], [0.8, 9.66, 2.61], [9.92, 1.63, 2.42], [6.91, 8.26, 4.34], [4.74, 5.5, 8.34], [9.2, 8.59, 3.46], [5.14, 4.11, 10.46], [3.45, 6.84, 6.48], [7.68, 3.75, 3.79], [8.66, 4.43, 9.02], [1.2, 6.71, 8.03], [1.65, 9.23, 7.57], [0.07, 6.23, 10.39], [1.79, 8.04, 9.96], [6.96, 7.86, 1.92]], "Si": [[8.0, 7.33, 0.79], [7.51, 0.91, 8.67], [7.52, 8.93, 3.0], [10.13, 5.72, 1.27], [10.46, 1.33, 8.99], [0.07, 6.52, 6.93], [9.32, 9.61, 10.1], [6.48, 0.1, 0.82], [3.66, 9.94, 5.66], [3.93, 1.78, 1.85], [5.56, 7.98, 9.98], [2.43, 9.55, 2.95], [9.88, 2.78, 1.3], [9.96, 7.19, 4.26], [1.81, 1.48, 6.67], [4.3, 5.39, 9.9], [6.03, 9.28, 7.25], [8.36, 3.17, 10.01], [1.06, 9.35, 6.02], [3.38, 6.1, 5.02], [3.91, 3.02, 5.06], [2.24, 4.17, 0.88], [10.38, 8.49, 2.16], [9.0, 4.67, 7.47], [8.21, 7.75, 8.38], [4.85, 6.76, 7.33], [1.05, 4.2, 5.55], [4.84, 1.49, 7.33], [5.43, 7.72, 4.86], [1.47, 6.51, 9.6], [1.65, 9.51, 9.24], [4.36, 4.39, 3.08], [8.9, 4.43, 4.74], [5.44, 2.58, 9.97], [3.66, 9.69, 0.8]]}}, "density": {"method": "The volume that VASP's r²SCAN+rVV10 gave after the learned potential's quench.", "known_error": "It was 4% from the measured density (root mean square) in 45 oxide glasses and dense films.", "g_per_cm3": 2.93}, "thermal_conductivity": {"method": "Calculated by the harmonic theory of Allen and Feldman, in r²SCAN+rVV10 without spin, by our plane-wave PAW DFT code. That relaxed the cell's atoms again at its volume, to 0.003 eV/Å, and found its force constants by perturbation theory, at 500 eV and Γ. They were interpolated to 4×4×4 wavevectors, with the long-ranged forces of the Born charges. A mode's diffusivity sums its couplings to the others by the heat flux, and we gave that sum's delta function a Gaussian's standard deviation of 1.7 meV, which is four spacings of the lower half of the modes. The modes have Bose–Einstein statistics, and the structure is frozen at every temperature. Anharmonicity, the long free paths of sound waves, any electrons' heat and a film's interfaces are left out.", "known_error": "It usually reads low, and it failed its check on films. For about 55 bulk oxide glasses at room temperature, it gave a median 0.8 of the measured value, and 0.65 to 1.1 for eight in ten. About a quarter of those were measured as diffusivities, which we multiplied by our own heat capacities. For 19 oxide and nitride films the median was 0.8 too, but that range was 0.5 to 1.6, and it predicted the changes between one laboratory's films no better than assuming none. In–Zn and In–Ga–Zn oxides read 0.45 to 0.75, and no oxide of Hf or Zr could be checked. Other temperatures are nearly unchecked, and the cold values can be much lower still, as Si₃N₄'s was at 100 K.", "cautions": ["Some of these results are doubtful; see the notes after them."], "at_300_k_w_per_m_k": 1.3, "along_x_y_and_z_at_300_k_w_per_m_k": [1.29, 1.18, 1.41], "by_temperature_w_per_m_k": {"100 K": 0.483, "150 K": 0.776, "200 K": 1.0, "250 K": 1.17, "300 K": 1.3, "400 K": 1.47, "500 K": 1.57, "600 K": 1.64}, "notes_on_the_results": {"cautions": ["In this cell, halving or doubling the Gaussian changes the value at 100 K by 15%."]}}, "dielectric_response": {"method": "Perturbation theory in r²SCAN+rVV10 by our DFT code, on a shifted 2×2×2 mesh, with the ions' part from the harmonic modes at Γ. One soft mode can dominate that part in a cell.", "known_error": "These weren't themselves checked against measurements. In 356 oxide cells both constants were a median 2% above those of a method in VASP, whose static constant erred by about 25% against measured oxides. That one was 1.6 to 1.8 times too high for five of nine films with much La or Zr, and only 0.4 to 0.6 of the four highest measured constants, those of Nb₂O₅, SrTa₂O₆, LaLuO₃ and a bismuth borate.", "electronic_dielectric_constant": 3.63, "static_dielectric_constant": 7.41, "mean_born_charges_e": {"Al": 2.76, "N": -2.34, "O": -1.96, "Si": 3.21}}, "run_times": ["r²SCAN+rVV10 relaxation, perturbation theory with a field and Allen–Feldman sums in our DFT code (103 atoms): 268 s on 16 vCPUs (AMD EPYC)."]}